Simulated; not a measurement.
{"step": "SiHCl3* → SiHCl2* + Cl*", "covered_by": "Ni*, 9 in the cell, or 7.8 a nm²", "face": "NiSi(111)", "about": "Part of a network of reactions for the thermal atomic layer deposition of NiSi on itself. The slab was cut from the crystal at rev-vdW-DF2's lattice (a = 5.156, b = 3.364, c = 5.600 Å), and is 8.2 Å thick, with its lowest 57% of atoms held and Ni and Si outermost. In rev-vdW-DF2 it had the lowest surface energy, by only 1 to 3%, of 39 endings of 9 low-index faces that aren't polar, each in its smallest cell, at chemical potentials midway between those of the film's equilibria with its two neighbouring solids. In rev-vdW-DF2's tests of this slab with Cl, CO and an adatom, a finer k-mesh than the energies' moved an energy of adsorption by up to 0.01 eV (0.8%), a wider cell (where the site was the same) by 0.009 eV (0.7%), and more held layers by 0.03 eV (2.3%), where the percentages are of those energies' mean size.", "method": "Plane-wave PAW DFT in our DFT code. rev-vdW-DF2 made the structures and vibrations, from starts that learned potentials proposed, and r²SCAN+rVV10, optB88-vdW and RPBE are single points on those structures. optB88-vdW is close kin to rev-vdW-DF2, so their agreement shows little. RPBE has no dispersion, so it binds large fragments too weakly, to the slab and to each other. A star marks what is adsorbed. Energies are electronic, with no zero-point energy unless they say so. PET-MAD ran with D3 dispersion. The slab is Ni42Si48, with its lowest 51 atoms held, in a cell of 1.16 nm² by 25 Å, with a dipole correction. Its k-mesh is 2×2 shifted for structures and 3×3 shifted for energies, which are extrapolated from a Gaussian smearing of 0.2 eV. Each energy had a search for lower electronic states. rev-vdW-DF2's also tested for a magnet, and the other methods have spin only where it found one. But r²SCAN+rVV10, which favours magnets, was tried with spin on this layer in any case. In a bond or a structure the slab's atoms are marked (s) and the layer's (l), and z is from the slab's highest atom under the layer alone. Atoms count as bonded within 1.22 times the sum of their covalent radii plus 0.1 Å, and hollows of different stacking aren't told apart. Wavenumbers are with the slab held still, so by the reduced mass the stretch of a bond to one of its atoms is too low, by up to about half where that atom is much the lighter. The layer is held still too, so the stretch of a heavy atom's bond to one of its light atoms can be several times too low. The layer serves as the surface. Its atoms stay near their places in the lowest arrangement found in which all touch the slab, and none of the slab's moves by over about 1.8 Å. Each energy is taken against that layer alone. Whatever the equation names is added to the whole layer. Whether such a layer would form, or last at a process's temperature, isn't tested here. Each reactant and product is at its lowest found, in a cell of its own with the whole layer.", "the_layer_alone_in_rev-vdW-DF2": {"copies_by_their_bonds": {"Ni to 1 Ni and 3 Si": 6, "Ni to 2 Ni and 3 Si": 3}, "contacts_of_bonding_length_between_copies": {"Ni–Ni": 9}}, "search": "The learned potential PET-MAD began 18 scans and 40 guesses with the bonds half made, and refined the lowest. DFT tried 2 of its lowest paths, and a lower one may exist. Moves between sites are taken to be faster than the step.", "known_errors": ["Against 15 barriers of small molecules on Ru, Rh, Ir and NiAl, derived from measurements (three are those of functionals that match molecular beams, one of them RPBE), the mean absolute error was 0.41 eV (46% of the mean size) in rev-vdW-DF2, 0.50 (55%) in r²SCAN+rVV10, 0.35 (39%) in optB88-vdW and 0.16 (18%) in RPBE. On average rev-vdW-DF2 put the 7 from the gas 0.56 eV (77%) too low, the 5 splittings on the surface 0.29 eV (31%) too low and the 3 recombinations 0.28 eV (22%) too high. In rev-vdW-DF2, 29 differences between them of over 0.2 eV (0.87 on average) were 58% off, and 86% had the right sign. So rev-vdW-DF2 missed our pass mark (0.2 eV and 25%, with differences under 50% off and 85% right in sign). RPBE met it. Trends between faces are barely tested. No measured case had a halogen, a precursor or a large ligand, or was on Mo or a silicide.", "That check is of clean faces. Among spectators only two values were checked, water's binding among O on Ru and CO's barrier to burning among O on Rh (with 0.44 of a layer, against the measured 0.5), and the mean absolute error was 0.18 eV (20% of the mean size) in rev-vdW-DF2, 0.33 (37%) in r²SCAN+rVV10, 0.18 (21%) in optB88-vdW and 0.27 (30%) in RPBE. These are too few for a pass.", "A lower arrangement may exist. A fragment that is no step's reactant has seldom had such a start.", "Of 161 random states and tops on covered faces, a search twice as long from another seed found one lower by over 0.1 eV for 29 (18%), by 1.12 eV at most, and only a higher one for 25. It found one for 1 of the 2 that had none.", "In 14 random cases with no spin in the narrower cells, VASP's r²SCAN+rVV10 gave the saddles' heights over their two ends within 0.008 eV of this program's on average (1.0% of their mean size), and 0.04 eV at worst."], "outcome": "On the lowest proposed path DFT couldn't converge this step's saddle, so the barrier is only an estimate, which may be too high or too low. The top is no stationary point: DFT relaxed it with its reacting coordinates held where PET-MAD's path was highest, and with springs on any other bond within the adsorbate that was about to part. ", "reaction_energy_eV": {"covered": {"rev-vdW-DF2": -1.1, "r²SCAN+rVV10": -1.19, "optB88-vdW": -1.12, "RPBE": -1.04, "range": "0.15 eV, 13% of their mean size (0.09 eV without RPBE)", "signs": "agree"}, "clean": {"rev-vdW-DF2": -1.39, "r²SCAN+rVV10": -1.56, "optB88-vdW": -1.38, "RPBE": -1.21}}, "in_rev-vdW-DF2": {"apart": {"SiHCl3*": "Cl to 1 Ni (×2); Si to 2 Ni; H to 1 Ni", "Cl*": "Cl to 2 Ni", "SiHCl2*": "Cl to 1 Ni (×2); Si to 2 Ni"}, "at_the_top": {"bonds_to_the_slab_Å": {"Cl1–Ni(l)": [2.44], "Si2–Ni(l)": [2.24, 2.26], "H3–Ni(l)": [1.63], "Cl5–Ni(l)": [2.24]}, "own_bonds_Å": {"Cl1–Si2": 2.18, "Si2–H3": 1.71, "Si2–Cl4": 2.06, "Si2–Cl5": 2.49}, "bader_charge_e": -0.37, "bader_charges_e": {"Cl1": -0.66, "Si2": 1.97, "H3": -0.44, "Cl4": -0.71, "Cl5": -0.52}, "work_function_eV": {"the_layer_alone": 4.85, "with_it": 5.25}, "wavenumbers_cm-1": "46i 46 52 99 111 144 155 220 244 269 379 500 562 1002 1501"}}, "notes": ["SiHCl3* is bound differently on the clean face (no bond to the slab), so the two faces' values are of unlike states.", "The two faces' tops are bound in unlike ways, so their difference includes a change of path."], "doubts": ["Some of these results are doubtful; see the notes after them."], "notes_on_the_results": {"doubts": ["In rev-vdW-DF2 2 of 4 starts of SiHCl3* didn't stay as they were. The lowest of those became SiCl2* + Cl* + H*, 0.98 eV below the given state, which may be short-lived.", "On PET-MAD 43 of 112 starts of SiHCl3* broke up, so it may split as it lands. Its state is only the lowest that stayed whole.", "In rev-vdW-DF2 1 of 5 starts of SiHCl2* didn't stay as they were. The lowest of those became SiCl2* + H*, 0.08 eV below the given state, which may be short-lived."]}, "run_times": ["a search for a fragment's layers with the learned potential PET-MAD (117 atoms): 2,787 s on 16 vCPUs (AMD EPYC).", "anneals by molecular dynamics, and relaxations with a learned potential, and not DFT (99 atoms): 106 s on one shared H100.", "relaxations with a learned potential, and not DFT (99 atoms): 1 s on one shared H100.", "rev-vdW-DF2 relaxation of a slab in our DFT code, 5 runs (99 atoms): 79 to 168 s each on 16 vCPUs (AMD EPYC, Intel Xeon).", "rev-vdW-DF2 single point on a slab in our DFT code, with a search for lower electronic states, 3 runs (99 to 104 atoms): 52 to 391 s each on 16 vCPUs (AMD EPYC, Intel Xeon).", "a search for a fragment's poses with the learned potential PET-MAD (104 atoms): 847 s on 16 vCPUs (AMD EPYC).", "a search for a step's saddles with the learned potential PET-MAD (104 atoms): 1,826 s on 16 vCPUs (AMD EPYC).", "rev-vdW-DF2 search for a saddle and its ends in our DFT code, with the learned potential PET-MAD choosing the steps (104 atoms): 4,224 s on 16 vCPUs (Intel Xeon).", "r²SCAN+rVV10 single point on a slab in our DFT code, with a search for lower electronic states, 3 runs (99 to 104 atoms): 136 to 349 s each on 16 vCPUs (AMD EPYC, Intel Xeon).", "optB88-vdW single point on a slab in our DFT code, with a search for lower electronic states, 2 runs (99 to 104 atoms): 61 to 73 s each on 16 vCPUs (AMD EPYC).", "RPBE single point on a slab in our DFT code, with a search for lower electronic states, 2 runs (99 to 104 atoms): 71 to 180 s each on 16 vCPUs (AMD EPYC, Intel Xeon).", "r²SCAN+rVV10 single point on a slab in our DFT code, with a search for lower electronic states (104 atoms): 304 s on 32 vCPUs (AMD EPYC).", "rev-vdW-DF2 force constants of an adsorbate by finite differences in our DFT code (104 atoms): 531 s on 16 vCPUs (Intel Xeon)."]}